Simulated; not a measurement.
{"formula": "FeTa3(PO4)6", "space_group": "R3", "property": "refractive index and optical absorption", "method": {"name": "r²SCAN+U by independent particles, moved to HSE06's gap, without excitons, local fields, phonons or spin–orbit coupling", "program": "dft", "known_error": "We have no test on magnets, and in our tests on 54 other crystals with direct gaps over 1.2 eV, it missed the refractive index measured below the gap by 3% on average."}, "notes": ["In a magnet one shift for all transitions is crude, and those within an ion's own shell, which colour many such crystals, are missing.", "The onsets share the error of HSE06's gap. In our tests on 44 magnetic insulators of 3d metals, HSE06 missed the measured gap, mostly an edge of absorption, by 0.7 eV on average, and was usually too wide.", "Coordinates of k are in the reciprocal axes of the conventional cell.", "The remaining notes are on the crystal's structure and ground state.", "In our tests on oxides, the gap in r²SCAN with a U missed measured ones by 0.5 eV on average, and was about as often too wide as too narrow.", "r²SCAN+U can choose the wrong magnetic order, or give one to a crystal that really has none."], "caution": "The crystal's structure or ground state is in some doubt; see the notes after the results.", "structure": {"cell": {"a": 8.631, "c": 22.273}, "sites": [["Fe", "3a", 0, 0, 0.001], ["Ta", "3a", 0, 0, 0.2174], ["Ta", "3a", 0, 0, 0.5004], ["Ta", "3a", 0, 0, 0.7157], ["P", "9b", 0.0029, 0.2803, 0.1065], ["P", "9b", 0.0039, 0.717, 0.6092], ["O", "9b", 0.0119, 0.8229, 0.5525], ["O", "9b", 0.0169, 0.824, 0.2669], ["O", "9b", 0.0473, 0.2086, 0.7636], ["O", "9b", 0.0537, 0.21, 0.0534], ["O", "9b", 0.1512, 0.4749, 0.1185], ["O", "9b", 0.1756, 0.7179, 0.6171], ["O", "9b", 0.1614, 0.4717, 0.8309], ["O", "9b", 0.1753, 0.711, 0.3296]], "relaxed_in": "r²SCAN+U (U = 2.5 eV on Fe)", "starting_structure": "a guess, made by putting other elements into another crystal's structure, and relaxing or resizing it with learned potentials"}, "values": {"refractive_index_at_long_wavelengths": 1.72, "electronic_permittivity": 2.97, "refractive_index_at_589_nm": 1.76, "refractive_index_at_589_nm_by_polarisation": {"across c": 1.76, "along c": 1.75}, "birefringence_at_long_wavelengths": 0.009, "birefringence_at_589_nm": 0.01, "abbe_number": 32, "onset_of_direct_absorption_at_1_per_μm_eV": 4.62, "onset_above_band_gap_eV": 0.04, "onset_of_direct_absorption_at_10_per_μm_eV": 4.87, "direct_absorption_at_589_nm_per_μm": 0, "efficiency_of_an_ideal_solar_cell_0.5_μm_thick_by_direct_absorption_percent": 0.0}, "ground_state": {"method": "r²SCAN+U", "program": "dft", "energy_above_hull_meV_per_atom": 0, "magnetic_order": "ferromagnetic", "kind_of_order_is_decided_in_this_method": false}, "notes_on_the_results": {"notes": ["Every transition is moved up by 1.20 eV, which makes the least direct gap 4.60 eV, as in HSE06. The band gap in HSE06 is 4.57 eV, and without a phonon or the flip of a spin nothing is absorbed between the two.", "The transition across r²SCAN+U's least direct gap, at the zone-boundary point k = (0, 0.5, 1), is forbidden or nearly so: its Kane energy 2|p|²/m is under 0.01 eV. The first transition at that point whose mean Kane energy is 1 eV or more lies 1.30 eV higher.", "The polarisations' onsets lie close together: their spread, from where one reaches 1 per μm to where all do, is 0.03 eV.", "Up to 12 eV, the mean ε₂, smoothed, has peaks of 0.73 at 5.0 eV and 3.5 at 6.4 eV.", "The remaining notes are on the crystal's structure and ground state.", "The magnetic order is undecided, since the lowest states are too close to rank with confidence. The spins lie 8.6 Å or more apart and hardly couple, so they would be paramagnetic at all but the lowest temperatures."]}, "run_times": {"this_property": ["HSE06 single point with band energies (34 atoms, 16 k-points, bands at 4 k-points, spin-polarised): 2.0 min on 16 vCPUs (AMD EPYC).", "r²SCAN+U single point with independent-particle optics, 2 runs (34 atoms, 98 k-points, spin-polarised): 1.7 min (1 k-point for the optics, 74 empty bands) and 19 min (122 empty bands) on 16 vCPUs (AMD EPYC).", "Together these used 6.2 vCPU-hours."]}}